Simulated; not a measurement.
{"series": "About 3 foreign atoms per nm² between two crystals of Ir(111)", "what_changes": "their element", "about": "These values are gathered from the members' own records, and the series may have further members that aren't given here. A pair of members is compared in the methods that have both. The methods disagree on it if two put it in opposite orders, each by more than any stated margin, and it's otherwise too close to tell if one is within that margin. Signs are counted likewise. A percentage is null where the mean size is within the margin. Agreement between methods doesn't show that they're right.", "quantities": [{"quantity": "the specific resistance at 300 K, in fΩ m²", "methods_and_checks": ["Landauer transmission at zero bias between perfect leads, by plane-wave DFT, with every method on one structure. The value is 1/G − (1/G₁ + 1/G₂)/2, where G₁ and G₂ are the ballistic conductances of the two leads alone. A join with foreign atoms is in the lowest form that was found with the conductors' faces free to rearrange, and not as a process would leave it. Leads of one conductor are aligned or twinned, so their clean join has no ordinary grain boundary and little or no resistance, whereas two conductors' has its own. Its values can differ twofold between nearly tied forms, or between repeats. This method missed its lab check. On sharp joins of 27 pairs of elemental metals, the main method differed from the resistances measured in cold, mostly sputtered multilayers by a factor of 1.8 on average, with 16 too high, and several off by over threefold. A magnet counted by a quarter of the sum of its two spins' resistances. Without the 4 pairs that mix most in those samples the mean factor was 1.6. Where two pairs' measurements differ by over 75%, it ordered them rightly 83% of the time. Through a layer of h-BN it was many orders of magnitude under the one measurement, whose transferred sheet may not have been in clean contact. We found no usable measurement for a conducting liner, a residue or a compound's join."], "members": [{"member": "B", "note": "It has 3.5 per nm². From the bottom up, the repeat's layers of atoms around the B are 9 Ir / 9 Ir / 8 Ir + 2 B (over 0.9 Å) / 9 Ir / 9 Ir, with 2.2, 2.2, 2.2 and 2.2 Å between their mean heights. Those foreign atoms have 1 bond to each other. The plane there that the fewest bonds between the leads' atoms cross has 89% as many as in the lower crystal, counting a bond as fading from 2.8 to 3.13 Å. Other forms, in r²SCAN: 0.162 (0.14 J/m² higher) and 0.151 (0.15 J/m² higher).", "r²SCAN": 0.144, "PBEsol": 0.14, "LAK": 0.148, "PBEsol+SOC": 0.161}, {"member": "C", "note": "It has 3.5 per nm². From the bottom up, the repeat's layers of atoms around the C are 9 Ir / 9 Ir / 8 Ir + 2 C (over 0.8 Å) / 9 Ir / 9 Ir, with 2.2, 2.3, 2.2 and 2.2 Å between their mean heights. Those foreign atoms have 1 bond to each other. The plane there that the fewest bonds between the leads' atoms cross has 89% as many as in the lower crystal, counting a bond as fading from 2.8 to 3.13 Å. Other forms, in r²SCAN: 0.17 (0.02 J/m² higher) and 0.181 (0.07 J/m² higher).", "r²SCAN": 0.162, "PBEsol": 0.158, "LAK": 0.169, "PBEsol+SOC": 0.178}, {"member": "Cl", "note": "It has 3.5 per nm². From the bottom up, the repeat's layers of atoms around the Cl are 9 Ir / 5 Ir + 2 Cl / 9 Ir, with 2.2 and 2.2 Å between their mean heights. The plane there that the fewest bonds between the leads' atoms cross has 55% as many as in the lower crystal, counting a bond as fading from 2.8 to 3.13 Å. Other forms, in r²SCAN: 0.62 (0.01 J/m² higher) and 0.659 (0.08 J/m² higher).", "r²SCAN": 0.615, "PBEsol": 0.603, "LAK": 0.644, "PBEsol+SOC": 0.652}, {"member": "F", "note": "It has 3.5 per nm². From the bottom up, the repeat's layers of atoms around the F are 9 Ir / 9 Ir / 6 Ir + 2 F / 9 Ir, with 2.2, 2.2 and 2.3 Å between their mean heights. The plane there that the fewest bonds between the leads' atoms cross has 63% as many as in the lower crystal, counting a bond as fading from 2.8 to 3.13 Å. Other forms, in r²SCAN: 0.338 (0.01 J/m² higher) and 0.338 (0.01 J/m² higher).", "r²SCAN": 0.484, "PBEsol": 0.461, "LAK": 0.513, "PBEsol+SOC": 0.513}, {"member": "H", "note": "It has 3.5 per nm². From the bottom up, the repeat's layers of atoms around the H are 9 Ir / 9 Ir / 8 Ir + 2 H (over 0.8 Å) / 9 Ir / 9 Ir, with 2.2, 2.2, 2.2 and 2.2 Å between their mean heights. The plane there that the fewest bonds between the leads' atoms cross has 89% as many as in the lower crystal, counting a bond as fading from 2.8 to 3.13 Å. Other forms, in r²SCAN: 0.161 (0.00 J/m² higher) and 0.0259 (0.06 J/m² higher).", "r²SCAN": 0.157, "PBEsol": 0.154, "LAK": 0.163, "PBEsol+SOC": 0.173}, {"member": "N", "note": "It has 3.5 per nm². From the bottom up, the repeat's layers of atoms around the N are 9 Ir / 9 Ir / 1 N / 1 N / 9 Ir / 9 Ir, with 2.2, 0.7, 0.9, 0.7 and 2.2 Å between their mean heights. The plane there that the fewest bonds between the leads' atoms cross has 76% as many as in the lower crystal, counting a bond as fading from 2.8 to 3.13 Å. Other forms, in r²SCAN: 0.265 (0.05 J/m² higher) and 0.292 (0.09 J/m² higher).", "r²SCAN": 0.266, "PBEsol": 0.256, "LAK": 0.278, "PBEsol+SOC": 0.287}, {"member": "O", "note": "It has 3.5 per nm². From the bottom up, the repeat's layers of atoms around the O are 9 Ir / 8 Ir + 2 O / 9 Ir / 9 Ir, with 2.3, 2.2 and 2.2 Å between their mean heights. The plane there that the fewest bonds between the leads' atoms cross has 77% as many as in the lower crystal, counting a bond as fading from 2.8 to 3.13 Å. Other forms, in r²SCAN: 0.264 (0.03 J/m² higher) and 0.366 (0.12 J/m² higher).", "r²SCAN": 0.274, "PBEsol": 0.266, "LAK": 0.287, "PBEsol+SOC": 0.298}, {"member": "S", "note": "It has 3.5 per nm². From the bottom up, the repeat's layers of atoms around the S are 9 Ir / 6 Ir + 2 S / 9 Ir, with 2.2 and 2.2 Å between their mean heights. The plane there that the fewest bonds between the leads' atoms cross has 67% as many as in the lower crystal, counting a bond as fading from 2.8 to 3.13 Å. Other forms, in r²SCAN: 0.31 (0.02 J/m² higher) and 0.315 (0.04 J/m² higher).", "r²SCAN": 0.493, "PBEsol": 0.481, "LAK": 0.514, "PBEsol+SOC": 0.535}, {"member": "Si", "note": "It has 3.5 per nm². From the bottom up, the repeat's layers of atoms around the Si are 9 Ir / 7 Ir + 2 Si / 9 Ir, with 2.2 and 2.2 Å between their mean heights. The plane there that the fewest bonds between the leads' atoms cross has 77% as many as in the lower crystal, counting a bond as fading from 2.8 to 3.13 Å. Other forms, in r²SCAN: 0.432 (0.11 J/m² higher) and 0.286 (0.12 J/m² higher).", "r²SCAN": 0.313, "PBEsol": 0.306, "LAK": 0.326, "PBEsol+SOC": 0.337}], "agreement": {"margin": 0.02, "all methods": {"on_each_member's_sign": {"agree": 9, "disagree": 0}, "on_each_pair's_order": {"agree": 31, "disagree": 0, "too_close_to_tell": 5}}, "PBEsol against r²SCAN": {"on_each_member's_sign": {"agree": 9, "disagree": 0}, "on_each_pair's_order": {"agree": 31, "disagree": 0, "too_close_to_tell": 5}, "mean_difference": -0.00922, "mean_absolute_difference_as_percent_of_the_mean_size": 2.9, "mean_absolute_difference_in_changes_between_members_as_percent_of_their_mean_size": 3.4}, "LAK against r²SCAN": {"on_each_member's_sign": {"agree": 9, "disagree": 0}, "on_each_pair's_order": {"agree": 31, "disagree": 0, "too_close_to_tell": 5}, "mean_difference": 0.0149, "mean_absolute_difference_as_percent_of_the_mean_size": 4.6, "mean_absolute_difference_in_changes_between_members_as_percent_of_their_mean_size": 5.5}, "PBEsol+SOC against r²SCAN": {"on_each_member's_sign": {"agree": 9, "disagree": 0}, "on_each_pair's_order": {"agree": 31, "disagree": 0, "too_close_to_tell": 5}, "mean_difference": 0.0251, "mean_absolute_difference_as_percent_of_the_mean_size": 7.8, "mean_absolute_difference_in_changes_between_members_as_percent_of_their_mean_size": 5.4}}}, {"quantity": "the least work of separation that was found, with the foreign atoms free to take either face, in J/m²", "methods_and_checks": ["Plane-wave DFT, at 0 K, with the other methods as single points. A join with foreign atoms is in the lowest form that was found with the conductors' faces free to rearrange, and not as a process would leave it. Leads of one conductor are aligned or twinned, so their clean join has no ordinary grain boundary and little or no resistance, whereas two conductors' has its own. Its values can differ twofold between nearly tied forms, or between repeats. The work of separation is the least that was found for a cut at the join, with the foreign atoms free to take any place on either face, so a fast crack may need more. The leads' atoms only relax after each such move, though that can rebuild a face. None comes from or goes to the bulk on parting, so the faces keep any vacancies of the join. Works of adhesion missed our lab check, on 12 similar pairs, nearly all with Cu. Clean cells at 0 K differed from the measurements, most of which were made hot, by 99% of their size on average (10 too high)."], "members": [{"member": "B", "note": "It has 3.5 per nm². From the bottom up, the repeat's layers of atoms around the B are 9 Ir / 9 Ir / 8 Ir + 2 B (over 0.9 Å) / 9 Ir / 9 Ir, with 2.2, 2.2, 2.2 and 2.2 Å between their mean heights. Those foreign atoms have 1 bond to each other. The plane there that the fewest bonds between the leads' atoms cross has 89% as many as in the lower crystal, counting a bond as fading from 2.8 to 3.13 Å.", "r²SCAN": 4.76, "PBEsol": 5.12, "RPBE": 3.94}, {"member": "C", "note": "It has 3.5 per nm². From the bottom up, the repeat's layers of atoms around the C are 9 Ir / 9 Ir / 8 Ir + 2 C (over 0.8 Å) / 9 Ir / 9 Ir, with 2.2, 2.3, 2.2 and 2.2 Å between their mean heights. Those foreign atoms have 1 bond to each other. The plane there that the fewest bonds between the leads' atoms cross has 89% as many as in the lower crystal, counting a bond as fading from 2.8 to 3.13 Å.", "r²SCAN": 4.46, "PBEsol": 4.87, "RPBE": 3.6}, {"member": "Cl", "note": "It has 3.5 per nm². From the bottom up, the repeat's layers of atoms around the Cl are 9 Ir / 5 Ir + 2 Cl / 9 Ir, with 2.2 and 2.2 Å between their mean heights. The plane there that the fewest bonds between the leads' atoms cross has 55% as many as in the lower crystal, counting a bond as fading from 2.8 to 3.13 Å.", "r²SCAN": 2.81, "PBEsol": 3.12, "RPBE": 1.98}, {"member": "F", "note": "It has 3.5 per nm². From the bottom up, the repeat's layers of atoms around the F are 9 Ir / 9 Ir / 6 Ir + 2 F / 9 Ir, with 2.2, 2.2 and 2.3 Å between their mean heights. The plane there that the fewest bonds between the leads' atoms cross has 63% as many as in the lower crystal, counting a bond as fading from 2.8 to 3.13 Å.", "r²SCAN": 3.77, "PBEsol": 3.94, "RPBE": 2.86}, {"member": "H", "note": "It has 3.5 per nm². From the bottom up, the repeat's layers of atoms around the H are 9 Ir / 9 Ir / 8 Ir + 2 H (over 0.8 Å) / 9 Ir / 9 Ir, with 2.2, 2.2, 2.2 and 2.2 Å between their mean heights. The plane there that the fewest bonds between the leads' atoms cross has 89% as many as in the lower crystal, counting a bond as fading from 2.8 to 3.13 Å.", "r²SCAN": 4.54, "PBEsol": 4.84, "RPBE": 3.69}, {"member": "N", "note": "It has 3.5 per nm². From the bottom up, the repeat's layers of atoms around the N are 9 Ir / 9 Ir / 1 N / 1 N / 9 Ir / 9 Ir, with 2.2, 0.7, 0.9, 0.7 and 2.2 Å between their mean heights. The plane there that the fewest bonds between the leads' atoms cross has 76% as many as in the lower crystal, counting a bond as fading from 2.8 to 3.13 Å.", "r²SCAN": 3.47, "PBEsol": 3.69, "RPBE": 2.62}, {"member": "O", "note": "It has 3.5 per nm². From the bottom up, the repeat's layers of atoms around the O are 9 Ir / 8 Ir + 2 O / 9 Ir / 9 Ir, with 2.3, 2.2 and 2.2 Å between their mean heights. The plane there that the fewest bonds between the leads' atoms cross has 77% as many as in the lower crystal, counting a bond as fading from 2.8 to 3.13 Å.", "r²SCAN": 3.8, "PBEsol": 3.99, "RPBE": 2.85}, {"member": "S", "note": "It has 3.5 per nm². From the bottom up, the repeat's layers of atoms around the S are 9 Ir / 6 Ir + 2 S / 9 Ir, with 2.2 and 2.2 Å between their mean heights. The plane there that the fewest bonds between the leads' atoms cross has 67% as many as in the lower crystal, counting a bond as fading from 2.8 to 3.13 Å. On parting, 2 Ir of the leads moved by over 1 Å (up to 2.7), and the work includes whatever that rebuilding gains.", "r²SCAN": 3.39, "PBEsol": 3.77, "RPBE": 2.56}, {"member": "Si", "note": "It has 3.5 per nm². From the bottom up, the repeat's layers of atoms around the Si are 9 Ir / 7 Ir + 2 Si / 9 Ir, with 2.2 and 2.2 Å between their mean heights. The plane there that the fewest bonds between the leads' atoms cross has 77% as many as in the lower crystal, counting a bond as fading from 2.8 to 3.13 Å. On parting, 2 Ir of the leads moved by over 1 Å (up to 2.7), and the work includes whatever that rebuilding gains.", "r²SCAN": 4.58, "PBEsol": 4.86, "RPBE": 3.75}], "agreement": {"margin": 0.05, "all methods": {"on_each_member's_sign": {"agree": 9, "disagree": 0}, "on_each_pair's_order": {"agree": 31, "disagree": 1, "too_close_to_tell": 4}}, "PBEsol against r²SCAN": {"on_each_member's_sign": {"agree": 9, "disagree": 0}, "on_each_pair's_order": {"agree": 31, "disagree": 1, "too_close_to_tell": 4}, "mean_difference": 0.291, "mean_absolute_difference_as_percent_of_the_mean_size": 7.4, "mean_absolute_difference_in_changes_between_members_as_percent_of_their_mean_size": 13.0}, "RPBE against r²SCAN": {"on_each_member's_sign": {"agree": 9, "disagree": 0}, "on_each_pair's_order": {"agree": 34, "disagree": 0, "too_close_to_tell": 2}, "mean_difference": -0.859, "mean_absolute_difference_as_percent_of_the_mean_size": 21.7, "mean_absolute_difference_in_changes_between_members_as_percent_of_their_mean_size": 5.9}}}]}